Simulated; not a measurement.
{"formula": "Ba3IrO5", "space_group": "Immm", "property": "vacancy", "of": {"defect": "O vacancy", "charge": 0}, "method": {"name": "r²SCAN supercell, relaxed in a fixed cell", "program": "dft", "known_error": "In 25 pure metals the vacancy's energy was 0.3 eV from the measured one on average and up to 1.1 eV off, and O's in twelve oxides 0.8 eV and up to 1.9; no alloy or metallic compound was checked, and of magnetic compounds only two oxides, whose O vacancies were 0.3 and 0.9 eV too high."}, "notes": ["An element's sites are numbered in the order in which the structure lists them.", "The values leave out spin–orbit coupling.", "The remaining notes are on the crystal's structure and ground state.", "Without a U, r²SCAN can turn an insulating oxide or halide with moments into a metal.", "r²SCAN can give a metal moments that are too large, or that the real one lacks, and can choose the wrong order."], "caution": "The crystal's structure or ground state is in some doubt; see the notes after the results.", "values": {"formation_energy_with_its_atom_put_in_its_element_eV": null, "element_as": null, "change_of_net_moment_muB": null}, "structure": {"cell": {"a": 3.881, "b": 6.183, "c": 12.504}, "sites": [["Ba", "2a", 0, 0, 0], ["Ba", "4j", 0.5, 0, 0.2855], ["Ir", "2c", 0.5, 0.5, 0], ["O", "2d", 0.5, 0, 0.5], ["O", "8l", 0, 0.2368, 0.3815]], "relaxed_in": "r²SCAN", "starting_structure": "a calculated one, made by putting other elements into a structure from the Materials Project or the Crystallography Open Database and relaxing it with the learned potential PET-OMat"}, "ground_state": {"method": "r²SCAN", "program": "dft", "energy_above_hull_meV_per_atom": 21, "magnetic_order": "ferromagnetic", "kind_of_order_is_decided_in_this_method": false}, "notes_on_the_results": {"notes": ["Its energy isn't settled. It changes the moments of atoms over 5.0 Å away by up to 0.3 μB, so the supercell has left the crystal's magnetic state. In a supercell of 72 atoms that repeats every 9.9 Å, the calculation gave 3.31 eV for the vacancy on O1, against O₂ molecules. The cell's net moment changed by +3.31 μB. A lone vacancy's energy in this crystal may be very different, so nothing here counts as a value. A learned potential (PET-OMat) finds the crystal itself ready to distort, which may be its own error, so DFT started from the undistorted crystal. Other minima weren't looked for, and one may be lower.", "The remaining notes are on the crystal's structure and ground state.", "The magnetic order is undecided, since the lowest states are too close to rank with confidence.", "Spin–orbit coupling takes the ground state's largest spin moment from 0.35 to 0.22 μB."]}, "run_times": {"this_property": ["The learned potential PET-OMat, relaxations of a supercell with a vacancy (71 atoms, 2 defect positions): 73 s on 16 vCPUs (AMD EPYC).", "r²SCAN relaxation in a fixed cell, 2 runs (71 atoms, 16 k-points, spin-polarised): 56 s (7 steps) and 2.3 min (8 steps) on 16 vCPUs (Intel Xeon 6975P-C).", "r²SCAN relaxation in a fixed cell (72 atoms, 16 k-points, spin-polarised, 5 steps): 6 s on one H100 GPU.", "r²SCAN single point, 3 runs (9 atoms, spin-polarised): from 23 s (128 k-points) to 55 s (1,024 k-points) on 4 vCPUs (Intel Xeon), summing to 2.2 min.", "r²SCAN single point (71 atoms, 128 k-points, spin-polarised): 9 s on one H100 GPU.", "Together these used 80 vCPU-minutes and 15 s of an H100.", "Its runs, timed or not, include those on the perfect crystal, but not any shared ones behind its element's energy."]}}